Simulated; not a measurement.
{"formula": "BiTeI", "space_group": "P3m1", "property": "an insulator's band gap by Slater's half-occupation idea, a semilocal stand-in for GW", "method": {"name": "the DFT-1/2 method, starting from the crystal as relaxed in r²SCAN+rVV10", "program": "VASP 6.6.1; Quantum ESPRESSO 7.5 for the free atoms' tabulated potentials", "run_in": "PBEsol-1/2", "in_general": "Ferreira, Marques and Teles's method (2008) adds to PBEsol the change in an atom's potential on losing half an electron, cut off to give the widest gap. It is self-consistent, without spin–orbit coupling. Against Tran and Blaha's measured gaps (2017), ours average 0.3 eV too wide for 32 semiconductors (at worst 1.0), and too narrow for five wide-gap oxides (0.5), seven wide-gap halides (1.0), and copper(I) oxide and halides (0.9). Quantum ESPRESSO's atomic code gives that change in the potential, and VASP the levels. Our own scripts trim the change, add it to the PAW data, choose the shells and radii, and find the band edges.", "caveats": ["Its base functional and its rule for d shells were kept here partly because the alternatives overshot measured gaps further, and this crystal may have been among those compared.", "It is sometimes given in P3, a subgroup of this structure's P3m1."]}, "caution": "Some of these results are doubtful; see the notes after them.", "values": {"band_gap_in_PBEsol-1/2_in_eV": 2.1, "excess_of_the_least_direct_gap_over_the_band_gap_in_PBEsol-1/2_in_eV": 0.02}, "structure": {"cell": {"a": 4.357, "c": 7.012}, "sites": [["Bi", "1a", 0, 0, 0], ["Te", "1b", "1/3", "2/3", 0.2426], ["I", "1c", "2/3", "1/3", 0.7005]], "relaxed_in": "r²SCAN+rVV10", "starting_structure": "a calculated one from the Materials Project"}, "notes_on_the_results": {"notes": ["Band gap in PBEsol-1/2, by VASP, on the structure that r²SCAN+rVV10 gave: 2.10 eV, indirect, from a point near k = (0.04, 0.03, 0.5) to A. At their nearest, the two edges' k-points lie 0.10 Å⁻¹ apart. The least direct gap is 2.12 eV, at A. Here k is in the reciprocal axes of the conventional cell.", "In plain PBEsol, the valence top's projection on the atoms' orbitals is 56% Te p, 21% I p and 21% Bi s. I 5p came to hold a quarter of it once another shell had been corrected. Half an electron was taken from each of Te 5p and I 5p.", "The radii were scanned on a coarser k-mesh, where plain PBEsol gives a gap of 1.16 eV. With Te 5p's potential cut off at 1.89, 2.22 and 2.59 Å, the gap is 1.99, 2.10 and 1.99 eV, against 1.35 without it, so 2.22 Å was taken. With I 5p's potential cut off at 1.71, 2.00 and 2.34 Å, the gap is 2.05, 2.10 and 2.05 eV, against 1.80 without it, so 2.00 Å was taken.", "With the correction, Bi 6s holds 20% of the top on that mesh, short of the quarter from which a shell is corrected. Correcting it too would give 2.22 eV there, in place of 2.10. That threshold is only a convention, and a like crystal may fall on its other side.", "With the correction, the projection is 57% Te p, 20% I p and 20% Bi s at the valence top, and 71% Bi p and 10% Te s at the conduction bottom. The tin and lead chalcogenides that we tested have such a top too, and their gaps came out too wide by about 0.6 eV or more, partly for want of spin–orbit coupling.", "Band gap in r²SCAN+rVV10 itself, by our DFT code in the ground state: 1.47 eV, indirect, from a point near k = (0.04, 0.02, 0.49) to A."], "on_the_method": {"caveats": ["With the correction, the projection is 57% Te p, 20% I p and 20% Bi s at the valence top, and 71% Bi p and 10% Te s at the conduction bottom. The tin and lead chalcogenides that we tested have such a top too, and their gaps came out too wide by about 0.6 eV or more, partly for want of spin–orbit coupling."]}}, "run_times": {"this_calculation": ["VASP, PBEsol-1/2 ground state and band-edge search, with the coarser runs that choose the correction (3 atoms, 108 k-points): 2.8 min on 16 vCPUs (AMD EPYC)."]}}